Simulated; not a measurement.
{"formula": "Zn2Fe3CrO8", "space_group": "R-3m", "property": "electronic permittivity and Born charges", "method": {"name": "HSE06 perturbation theory, with the ions held, on the structure from r²SCAN+U (U = 2.5 eV on Fe and 1 eV on Cr), in its magnetic order", "program": "dft", "known_error": "In our tests of HSE06 on 15 magnetic insulators, beside four in which it gave no value or didn't finish, the electronic permittivity was typically 6% from the measured one, and no crystal's mean error was much over 10%, except in two compounds of Eu, whose values were 20 and 51% too high."}, "notes": ["The indices and the reflectance, at normal incidence, hold well below the gap and above the vibrations, and the polarisability is by Clausius and Mossotti's relation. A single permittivity is a mean over directions, and the single index and the reflectance follow from the mean electronic permittivity. The principal indices are listed lowest first, and the birefringence is their spread.", "Tensors have x along a and y in the plane of a and b, and a Born tensor is that of the atom at its site's listed position, with a row for each direction of the field. An element's sites are numbered in the structure's order.", "The structure's stability wasn't tested in HSE06.", "The remaining notes are on the crystal's structure and ground state.", "In our tests on oxides, the gap in r²SCAN with a U missed measured ones by 0.5 eV on average, and was about as often too wide as too narrow.", "r²SCAN+U can choose the wrong magnetic order, or give one to a crystal that really has none."], "values": {"electronic_permittivity": 4.65, "refractive_index": 2.16, "principal_refractive_indices": [2.152, 2.152, 2.164], "birefringence": 0.013, "reflectance_below_the_gap": 0.134, "electronic_polarisability_Å3_per_formula_unit": 19.5, "electronic_permittivity_tensor": [[4.63, 0, 0], [0, 4.63, 0], [0, 0, 4.68]], "born_charges_e": [{"site": "Zn", "mean": 2.4, "tensor": [[2.41, 0, 0], [0, 2.41, 0], [0, 0, 2.37]]}, {"site": "Fe", "mean": 3.51, "tensor": [[2.85, 0, 0], [0, 4.61, -0.7], [0, -0.68, 3.09]]}, {"site": "Cr", "mean": 2.78, "tensor": [[2.31, 0, 0], [0, 2.31, 0], [0, 0, 3.73]]}, {"site": "O1", "mean": -2.32, "tensor": [[-2.33, 0, 0], [0, -2.33, 0], [0, 0, -2.31]]}, {"site": "O2", "mean": -2.25, "tensor": [[-2.3, 0.05, 0], [0.05, -2.25, 0], [-0.09, 0.05, -2.19]]}]}, "structure": {"cell": {"a": 5.958, "c": 14.552}, "sites": [["Zn", "6c", 0, 0, 0.3745], ["Fe", "9d", 0.5, 0, 0.5], ["Cr", "3a", 0, 0, 0], ["O", "6c", 0, 0, 0.2399], ["O", "18h", 0.1522, 0.8478, 0.0851]], "relaxed_in": "r²SCAN+U (U = 2.5 eV on Fe and 1 eV on Cr)", "starting_structure": "a calculated one from the Materials Project"}, "ground_state": {"method": "r²SCAN+U", "program": "dft", "energy_above_hull_meV_per_atom": 0, "magnetic_order": "ferrimagnetic"}, "run_times": {"this_property": ["HSE06 single point (14 atoms, 3×3×3 k-mesh, spin-polarised): 12 s on 16 vCPUs (AMD EPYC).", "HSE06 DFPT permittivity and Born charges with their ground state (14 atoms, 3×3×3 k-mesh, further k-points of its own for the field's response, spin-polarised): 6.8 min on 16 vCPUs (AMD EPYC).", "Together these used 1.9 vCPU-hours."]}}